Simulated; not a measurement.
{"formula": "CrRhAs", "space_group": "P-62m", "property": "surface energy and work function", "of": {"face": "(1 0 -1 0)", "terminations": ["Cr, with As at 0.37 Å beneath it as cut", "Cr, with As at 0.43 Å beneath it as cut"]}, "method": {"name": "r²SCAN on a slab", "program": "dft", "known_error": "In our r²SCAN tests on four faces of Fe and Ni, work functions were 0.25 to 1.0 eV too low, and Fe's mean surface energy matched measurement; other magnets' are untested."}, "notes": ["The slab was started in the crystal's magnetic order, and no other was tried at the face.", "The surface stress is rough: in our test on one face of a metal, it went from 0.8 to 1.9 N/m with the mesh and the thickness.", "The moments are sizes, for each element's outermost atoms, however deep those lie. Each is within a sphere whose radius is about 0.4 of its atom's shortest bond, so a change in that bond at the face changes the value by that alone.", "The slab's two sides differ, so its energy and stress are their means, and any pair of numbers is in the order of the terminations.", "The slab is bare and stoichiometric. A learned potential (PET-OMat) chose its cut and starting positions, from which r²SCAN relaxed it, with its middle held. A reconstruction may have been missed, and no other thickness was tried.", "The remaining notes are on the crystal's structure and ground state.", "r²SCAN can give a metal moments that are too large, or that the real one lacks, and can choose the wrong order.", "r²SCAN's large moments on Cr made several metals' volumes over 5% too large in our tests."], "caution": "The crystal's structure or ground state is in some doubt; see the notes after the results.", "values": {"mean_surface_energy_J_per_m2": 1.53, "work_function_eV": [4.29, 4.26], "mean_tensile_surface_stress_averaged_over_directions_N_per_m": 1.6, "outer_atoms_move_out_from_slab_middle_A": [{"Cr": -0.2}, {"Cr": -0.18}], "moment_within_spheres_of_topmost_atoms_μB": [{"Cr": 3.49}, {"Cr": 3.51}], "their_moment_within_spheres_in_the_crystal_μB": [{"Cr": 3.4}, {"Cr": 3.41}]}, "structure": {"cell": {"a": 6.438, "c": 3.747}, "sites": [["Cr", "3f", 0.4086, 0, 0], ["Rh", "3g", 0.7448, 0, 0.5], ["As", "1a", 0, 0, 0], ["As", "2d", "1/3", "2/3", 0.5]], "relaxed_in": "r²SCAN", "starting_structure": "a measured one from the Crystallography Open Database", "slab": {"atoms": 18, "thickness_A": 11.1, "surface_cell": {"a": 3.75, "b": 6.44, "gamma": 90.0}}}, "ground_state": {"method": "r²SCAN", "program": "dft", "energy_above_hull_meV_per_atom": 0, "magnetic_order": "antiferromagnetic"}, "notes_on_the_results": {"notes": ["The cut breaks 16.6 Cr–As (2.70 to 2.71 Å), 16.6 Cr–Rh (2.84 to 2.90 Å) and 8.3 Rh–As (2.41 to 2.46 Å) bonds per nm², for the two new faces together.", "Another cut of this face gives 1.64 J/m², as the mean of its two sides.", "The remaining notes are on the crystal's structure and ground state.", "Learned potentials relaxed some other structures of this formula and put them higher, and DFT didn't calculate them, so one may still be lower.", "A non-collinear magnetic order, of which none was calculated, is likely to be lower.", "In its magnetic order, a distortion strains the crystal by up to 0.3% and shifts atoms by up to 0.04 Å, which is averaged out in the structure that is given."]}, "run_times": {"this_property": ["The learned potential PET-OMat, first guess at the structure, which DFT may not use (18 atoms): 9 s on 4 vCPUs (AMD EPYC).", "The learned potential PET-OMat, screening and relaxations of candidate slabs, 3 runs (at most 96 atoms): from 45 s (1 face) to 5.2 min (9 faces) on 16 vCPUs (AMD EPYC), summing to 7.0 min.", "r²SCAN relaxation in a fixed cell, 4 runs (spin-polarised, cell with vacuum): from 62 s (18 atoms, 60 k-points, 5 steps) to 7.7 min (90 atoms, 16 k-points, 6 steps) on 16 vCPUs (AMD EPYC), summing to 14 min.", "r²SCAN single point, 7 runs (spin-polarised): from 56 s (18 atoms, 135 k-points, cell with vacuum) to 10 min (90 atoms, 30 k-points, cell with vacuum) on 16 vCPUs (AMD EPYC), summing to 22 min.", "Together these used 11 vCPU-hours.", "These runs were for 4 cuts of its faces together."]}}